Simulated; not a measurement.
{"formula": "Ag4TeS4", "space_group": "I4/m", "property": "orbital make-up of the electronic states", "method": {"name": "r²SCAN, with Löwdin's projections of the states", "program": "our DFT code", "known_error": "In our tests on 61 crystals, our DFT code and VASP agreed within 0.05 eV on a centre and 1 point on a share nine times in ten, but another choice of orbitals often changes a share by 10 to 60% of itself, and typically moves a centre by 0.1 eV, or by 0.3 for an early metal's d and 0.7 for a metal's p."}, "notes": ["Our DFT code projects the states on free atoms' orbitals, made orthogonal by Löwdin's method, and our own script averages over energy, so counts and shares are approximate.", "A shell's centre is the mean energy of the middle 80% of its filled states, over all its element's atoms, and its marks are the means around their 10% and 90% points. Its count includes its share of the bonds, so a formally empty shell has one too.", "Energies are from the Fermi level, and states are counted down to −12 eV, or −17 for Te 5s, Te 5p and S 3p. A shell may have gaps between its marks, so its centre is a mean and needn't be a level. Weight in a distant band can pull a mark far out, and the centre too.", "Densities of states are of both spins, and are converged to about 5%, except beside narrow peaks and in dips. Those at the Fermi level are averaged over about 0.1 eV, so beside a steep edge they take in its tail.", "The rest of the states lies in shells that aren't named, such as most elements' outer s, or in no orbital, as between the atoms. Most metals' empty p shells aren't projected on, so their neighbours' counts and shares take in part of that weight.", "These states are calculated without spin–orbit coupling, which would split Te 5p."], "structure": {"cell": {"a": 10.472, "c": 3.902}, "sites": [["Ag", "8h", 0.1597, 0.3392, 0], ["Te", "2a", 0, 0, 0], ["S", "8h", 0.0535, 0.7555, 0]], "relaxed_in": "r²SCAN", "starting_structure": "a calculated one from the Alexandria database"}, "values": {"filled_shells": {"Ag 4d": {"electrons_per_atom": 9.7, "centre_eV": -3.57, "lower_mark_eV": -4.9, "upper_mark_eV": -1.8}, "Te 5s": {"electrons_per_atom": 1.9, "centre_eV": -10.99, "lower_mark_eV": -14.2, "upper_mark_eV": -3.6}, "Te 5p": {"electrons_per_atom": 3.4, "centre_eV": null, "lower_mark_eV": null, "upper_mark_eV": -0.8}, "S 3p": {"electrons_per_atom": 4.8, "centre_eV": -3.0, "lower_mark_eV": -5.4, "upper_mark_eV": -0.5}}, "states_at_the_fermi_level_per_eV_per_atom": 0.55, "mean_states_per_eV_per_atom_in_ranges_from_the_fermi_level": {"−1.5 to 0 eV": 0.78, "−0.3 to 0 eV": 0.81, "0 to 0.3 eV": 0.31, "0 to 1.5 eV": 0.14}, "shares_at_the_fermi_level_percent": {"S 3p": 62, "Ag 4d": 22, "Te 5p": 7, "Te 5s": 4, "the rest": 4}, "states_at_the_fermi_level_per_eV_per_atom_of_its_element": {"Ag 4d": 0.28, "Te 5s": 0.21, "Te 5p": 0.34, "S 3p": 0.78}}, "ground_state": {"method": "r²SCAN", "program": "our DFT code", "energy_above_hull_meV_per_atom": 91, "magnetic_order": "none"}, "notes_on_the_results": {"notes": ["Part of Te 5p lies far down, among the s bands, which pull its lower mark down to −9.0 eV, and can pull its centre too, which comes out at −3.54 eV, so neither is given as a value.", "Within 1.5 eV of the Fermi level the density of states, per eV and atom and averaged over about 0.1 eV, is highest (1.02) at −0.65 eV. Within 1.5 eV of the Fermi level it is lowest (0.041) at the upper end of that range."]}, "run_times": {"this_property": ["Our DFT code, r²SCAN single point with density of states (9 atoms, 10×10×10 k-mesh, 18×18×18 k-mesh for the density of states): 58 s on 16 vCPUs (AMD EPYC)."]}}